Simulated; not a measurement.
{"step": "HCO* → CO* + H*", "face": "Co(0001)", "about": "Part of a network of reactions for the thermal atomic layer deposition of Co on itself. The slab was cut from the crystal at rev-vdW-DF2's lattice (a = 2.478, c = 4.003 Å), and is 6.0 Å thick, with its lowest 50% of atoms held. It's a magnet in rev-vdW-DF2, with up to 1.7 μB on an atom, and the learned potentials that proposed its structures take no spin. In rev-vdW-DF2's tests of this slab with Cl, CO and an adatom, a finer k-mesh than the energies' moved an energy of adsorption by up to 0.02 eV (1.2%), a wider cell (where the site was the same) by 0.01 eV (0.7%), and more held layers by 0.02 eV (0.9%), where the percentages are of those energies' mean size. r²SCAN+rVV10 makes the clean slab a stronger magnet than rev-vdW-DF2 does (1.80 μB an atom against 1.67), and can stand apart on it: counted from CH₄ and H₂, it puts a C atom 0.67 eV higher, against at most 0.13 on the pure metals without spin.", "method": "Plane-wave PAW DFT in our DFT code. rev-vdW-DF2 made the structures and vibrations, from starts that learned potentials proposed, and r²SCAN+rVV10, optB88-vdW and RPBE are single points on those structures. optB88-vdW is close kin to rev-vdW-DF2, so their agreement shows little, and RPBE has no dispersion, so it binds large fragments too weakly. A star marks what is adsorbed. Each fragment is alone in its cell on a clean face, where a film that grows is crowded and rough. Energies are electronic, with no zero-point energy unless they say so. The slab is Co64, with its lowest 32 atoms held, in a cell of 0.85 nm² by 22.5 Å, with a dipole correction. Its k-mesh is 2×2 shifted for structures and 3×3 shifted for energies, which are extrapolated from a Gaussian smearing of 0.2 eV. Each energy had a search for lower electronic states. rev-vdW-DF2's also tested for a magnet, and the other methods have spin only where it found one. Wavenumbers are with the slab held still, so by the reduced mass the stretch of a bond to one of its atoms is too low, by up to about half where that atom is much the lighter. Reactants and products are each at their lowest found, and apart, from runs that aren't among those timed here. Atoms count as bonded within 1.22 times the sum of their covalent radii plus 0.1 Å, and hollows of different stacking aren't told apart.", "search": "The learned potential PET-MAD began 18 scans and 40 guesses with the bonds half made, and refined the lowest, which it also tried at 24 other places. Another learned potential climbed from 32 copies of the lowest tops. DFT tried 3 of the lowest paths, and a lower one may exist. Moves between sites and conformers are taken to be faster than the step. One calculator jumped between all these structures, which is the likely cause of any warning on its trajectory's energy.", "known_errors": ["Against 15 barriers of small molecules on Ru, Rh, Ir and NiAl, derived from measurements (three are those of functionals that match molecular beams, one of them RPBE), the mean absolute error was 0.41 eV (46% of the mean size) in rev-vdW-DF2, 0.50 (55%) in r²SCAN+rVV10, 0.35 (39%) in optB88-vdW and 0.16 (18%) in RPBE. On average rev-vdW-DF2 put the 7 from the gas 0.56 eV (77%) too low, the 5 splittings on the surface 0.29 eV (31%) too low and the 3 recombinations 0.28 eV (22%) too high. In rev-vdW-DF2, 29 differences between them of over 0.2 eV (0.87 on average) were 58% off, and 86% had the right sign. So rev-vdW-DF2 missed our pass mark (0.2 eV and 25%, with differences under 50% off and 85% right in sign). RPBE met it. Trends between faces are barely tested. No measured case had a halogen, a precursor or a large ligand, or was on Mo or a silicide.", "A random 162 steps were searched again on PET-MAD alone, about three times as hard and from another seed. In rev-vdW-DF2 its top was over 0.1 eV lower (about 14% of a typical barrier) in 24, and that much higher in 11. Only 10 of the lower ones were converged saddles that lead to the products, and those were at most 0.5 eV lower.", "As a test of the program alone, VASP made r²SCAN+rVV10 single points on the same structures for 1099 steps of smaller fragments without spin. Its barriers differed from our DFT code's by a mean 0.004 eV (0.6% of their mean size), and by at most 0.03."], "outcome": "The top is a saddle that was converged on DFT's forces, with a negative curvature along its mode. DFT relaxations from its two sides gave the structures before and after it. Those could stop at 0.05 eV/Å, so either may be a shelf and no true minimum. The saddle's mode hardly changes the reacting C–H distance, so it's mainly another motion, such as a turn, a slide or an approach to the slab.", "top_above_the_reactants_eV": {"rev-vdW-DF2": 0.18, "r²SCAN+rVV10": 0.28, "optB88-vdW": 0.18, "RPBE": 0.15, "range": "0.13 eV, 66% of their mean size (0.10 eV without RPBE)"}, "reaction_energy_eV": {"rev-vdW-DF2": -1.08, "r²SCAN+rVV10": -1.0, "optB88-vdW": -1.05, "RPBE": -1.19, "range": "0.19 eV, 18% of their mean size (0.08 eV without RPBE)", "signs": "agree"}, "rates": {"about": "By transition-state theory, at kT/h over the highest in free energy of the top and the two sides, with no tunnelling, diffusion or count of equivalent paths. Where two fragments meet, a constant is per site, and is to be multiplied by both coverages. The adsorbate's atoms vibrate harmonically on a rigid slab, with imaginary modes and those under 50 cm⁻¹ raised to that, which understates the entropy of what is loosely bound.", "°C": [200, 300, 400], "forward": {"rev-vdW-DF2_zero_point_change_to_the_top_eV": -0.06, "rev-vdW-DF2_prefactor_over_the_top_at_300_°C_per_s": "1.4e+13", "log10_rate_constant_per_s": {"rev-vdW-DF2": [11.8, 12.1, 12.3], "r²SCAN+rVV10": [10.7, 11.2, 11.5], "optB88-vdW": [11.8, 12.0, 12.3], "RPBE": [12.0, 12.3, 12.5], "range": [1.3, 1.1, 1.0], "range_without_RPBE": [1.1, 0.9, 0.8]}}, "backward": {"rev-vdW-DF2_zero_point_change_to_the_top_eV": 0.06, "rev-vdW-DF2_prefactor_over_the_top_at_300_°C_per_s": "4.0e+12", "log10_rate_constant_per_s": {"rev-vdW-DF2": [-1.4, 1.0, 2.8], "r²SCAN+rVV10": [-1.6, 0.9, 2.6], "optB88-vdW": [-1.2, 1.3, 2.9], "RPBE": [-2.4, 0.3, 2.1], "range": [1.2, 1.0, 0.8], "range_without_RPBE": [0.4, 0.4, 0.3]}}}, "in_rev-vdW-DF2": {"apart": {"HCO*": "C to 2 Co; O to 2 Co", "CO*": "C to 3 Co", "H*": "H to 3 Co"}, "along_the_path": {"before": {"eV_against_the_top_on_the_structures_mesh": -0.18, "parting_C1–H2_Å": 1.11, "bonded": "C to 2 Co; O to 2 Co"}, "top": {"eV_against_the_top_on_the_structures_mesh": 0.0, "parting_C1–H2_Å": 1.12, "bonded": "C to 3 Co; O to 1 Co"}, "after": {"eV_against_the_top_on_the_structures_mesh": -1.3, "parting_C1–H2_Å": 2.82, "bonded": "C to 3 Co; H to 3 Co"}}, "at_the_top": {"bonds_to_the_slab_Å": {"C1–Co(s)": [1.92, 2.05, 2.16], "O3–Co(s)": [1.96]}, "own_bonds_Å": {"C1–H2": 1.12, "C1–O3": 1.29}, "bader_charge_e": -0.59, "bader_charges_e": {"C1": 0.34, "H2": 0.08, "O3": -1.0}, "work_function_eV": {"clean": 5.21, "with_it": 5.16}, "d_band_centre_of_the_bonded_atoms_when_clean_eV": -1.39, "moment_of_the_cell_μB": {"clean": 106.89, "with_it": 105.7}, "largest_move_of_a_slab_atom_Å": 0.1, "wavenumbers_cm-1": "170i 109 155 259 363 537 1113 1228 2725", "structure_Å": "C1 0.00 0.00 1.48; H2 0.54 -0.69 2.18; O3 -0.27 1.18 1.95; Co(s) -1.14 -0.60 0.06; Co(s) 1.35 -0.55 0.04; Co(s) 0.11 1.65 0.09"}}, "run_times": ["a search for a fragment's poses with the learned potential PET-MAD (67 atoms): 363 s on 16 vCPUs (AMD EPYC).", "a search for a step's saddles with the learned potential PET-MAD (67 atoms): 1,454 s on 16 vCPUs (AMD EPYC).", "rev-vdW-DF2 search for a saddle and its ends in our DFT code, with the learned potential PET-MAD choosing the steps, 2 runs (67 atoms): 655 to 1,607 s each on 16 vCPUs (AMD EPYC).", "rev-vdW-DF2 relaxation of a slab in our DFT code (64 atoms): 82 s on 16 vCPUs (Intel Xeon).", "rev-vdW-DF2 single point on a slab in our DFT code, with a search for lower electronic states, 3 runs (64 to 67 atoms): 138 to 294 s each on 16 vCPUs (AMD EPYC, Intel Xeon).", "r²SCAN+rVV10 single point on a slab in our DFT code, with a search for lower electronic states, 2 runs (64 to 67 atoms): 238 to 241 s each on 16 vCPUs (AMD EPYC).", "optB88-vdW single point on a slab in our DFT code, with a search for lower electronic states, 2 runs (64 to 67 atoms): 216 to 277 s each on 16 vCPUs (AMD EPYC, Intel Xeon).", "RPBE single point on a slab in our DFT code, with a search for lower electronic states, 2 runs (64 to 67 atoms): 124 to 149 s each on 16 vCPUs (AMD EPYC).", "searches for saddles and their ends with a learned potential, and not DFT (67 atoms): 10 s on one shared H100.", "rev-vdW-DF2 force constants of an adsorbate by finite differences in our DFT code (67 atoms): 489 s on 16 vCPUs (Intel Xeon)."]}